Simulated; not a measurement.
{"formula": "CoP3", "space_group": "Im-3", "property": "orbital make-up of the electronic states", "method": {"name": "r²SCAN, with Löwdin's projections of the states", "program": "our DFT code", "known_error": "In our tests on 61 crystals, our DFT code and VASP agreed within 0.05 eV on a centre and 1 point on a share nine times in ten, but another choice of orbitals often changes a share by 10 to 60% of itself, and typically moves a centre by 0.1 eV, or by 0.3 for an early metal's d and 0.7 for a metal's p."}, "notes": ["Our DFT code projects the states on free atoms' orbitals, made orthogonal by Löwdin's method, and our own script averages over energy, so counts and shares are approximate.", "A shell's centre is the mean energy of the middle 80% of its filled states, over all its element's atoms, and its marks are the means around their 10% and 90% points. Its count includes its share of the bonds, so a formally empty shell has one too.", "Energies are from the Fermi level, and states are counted down to −12 eV, or −17 for P 3p. A shell may have gaps between its marks, so its centre is a mean and needn't be a level. Weight in a distant band can pull a mark far out, and the centre too.", "Densities of states are of both spins, and are converged to about 5%, except beside narrow peaks and in dips. Those at the Fermi level are averaged over about 0.1 eV, so beside a steep edge they take in its tail.", "The rest of the states lies in shells that aren't named, such as most elements' outer s, or in no orbital, as between the atoms. Most metals' empty p shells aren't projected on, so their neighbours' counts and shares take in part of that weight."], "caution": "Some of these results are doubtful; see the notes after them.", "values": {"filled_shells": {"Co 3d": {"electrons_per_atom": 7.9, "centre_eV": -3.25, "lower_mark_eV": -5.6, "upper_mark_eV": -2.1}, "P 3p": {"electrons_per_atom": 3.4, "centre_eV": -5.17, "lower_mark_eV": -10.6, "upper_mark_eV": -2.2}}, "states_at_the_fermi_level_per_eV_per_atom": 0.015, "mean_states_per_eV_per_atom_in_ranges_from_the_fermi_level": {"−1.5 to 0 eV": 0.043, "−0.3 to 0 eV": 0.005, "0 to 0.3 eV": 0.28, "0 to 1.5 eV": 0.45}, "shares_at_the_fermi_level_percent": {"Co 3d": 48, "P 3p": 26, "the rest": 26}, "states_at_the_fermi_level_per_eV_per_atom_of_its_element": {"Co 3d": 0.029, "P 3p": 0.005}}, "structure": {"cell": {"a": 7.69}, "sites": [["Co", "8c", 0.25, 0.25, 0.25], ["P", "24g", 0, 0.1455, 0.3479]], "relaxed_in": "r²SCAN", "starting_structure": "a measured one from the Crystallography Open Database"}, "ground_state": {"method": "r²SCAN", "program": "our DFT code", "energy_above_hull_meV_per_atom": 0, "magnetic_order": "none"}, "notes_on_the_results": {"notes": ["Averaged over about 0.1 eV, the curve that gives the ranges' means has 0.110 at its own Fermi level, so the figures at the Fermi level depend much on how the states are smeared and sampled.", "Within 1.5 eV of the Fermi level the density of states, per eV and atom and averaged over about 0.1 eV, is highest (0.66) at +0.85 eV. Within 1.5 eV of the Fermi level it is lowest (0.005) at −0.20 eV.", "The remaining notes are on the crystal's structure and ground state.", "The ground state's bands, in r²SCAN, touch or overlap only slightly, and that functional can close a real gap."]}, "run_times": {"this_property": ["Our DFT code, r²SCAN single point with density of states (16 atoms, 7×7×7 k-mesh, 12×12×12 k-mesh for the density of states): 14 s on 16 vCPUs (Intel Xeon)."]}}